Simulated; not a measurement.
{"formula": "SrRh6Si3As", "space_group": "P-6m2", "property": "optical response and colour of a metal", "method": {"name": "r²SCAN", "program": "dft", "known_error": "In our tests on 21 metals, its reflectance near 633 nm missed the measured one by 4 percentage points in the median, but by 19 to 28 in copper, TiN and AuAl₂, and in an earlier test by 38 in VN."}, "notes": ["The spectrum is that of independent particles, without local fields or spin–orbit coupling. The free electrons' damping isn't calculated, but taken as 0.1 eV. The transitions between bands are smeared by 0.1 eV, and their lifetimes, which would smooth peaks and dips, are left out.", "A reflectance is a flat surface's at normal incidence, and the colour is that of its mirror reflection in daylight. They and ε are means over polarisations. The film is free-standing and has that mean ε, and the sunlight is AM1.5G. The sphere is far smaller than the wavelength, and a value for a range is a mean over photon energy.", "The lowest plasmon is taken as the first energy at which ε₁ rises through zero with an ε₂ under 2, or under 5 if that zero is sharp. The strongest peak of energy loss can lie far higher. Over 8 eV ε₁ often grazes zero, so the plasmon can be many eV wide, and another zero could have counted. Its energy hasn't been tested against measurement."], "values": {"unscreened_plasma_energy_of_free_electrons_eV": 3.34, "polarisation_of_plasmon_and_onset": "none, as they are those of the mean ε", "lowest_plasmon_eV": 18.58, "interband_onset_eV": null, "reflectance_percent": {"450 nm": 47, "550 nm": 53, "633 nm": 54, "650 nm": 53}, "permittivity_at_633_nm": {"ε1": 5.3, "ε2": 24}, "interband_ε2": {"0.5 eV": 18, "0.75 eV": 33, "1 eV": 29, "1.25 eV": 22, "1.5 eV": 23, "2 eV": 24, "3 eV": 14, "5 eV": 8.3}, "colour_CIELAB": {"L*": 78, "a*": -2, "b*": 6, "C*": 6}, "sunlight_absorbed_by_an_opaque_piece_percent": 47, "daylight_through_a_10_nm_film_percent": 21, "width_of_hyperbolic_range_eV": 0.0, "absorption_of_a_small_sphere_in_water_um2_per_um3": {"400 to 700 nm": 14, "700 to 1350 nm": 4.4}, "mean_interband_ε2_from_800_to_2500_nm": 27}, "structure": {"cell": {"a": 7.059, "c": 3.827}, "sites": [["Sr", "1a", 0, 0, 0], ["Rh", "3j", 0.5344, 0.4656, 0], ["Rh", "3k", 0.1984, 0.8016, 0.5], ["Si", "3k", 0.7977, 0.2023, 0.5], ["As", "1c", "1/3", "2/3", 0]], "relaxed_in": "r²SCAN", "starting_structure": "a calculated one from the Open Quantum Materials Database"}, "ground_state": {"method": "r²SCAN", "program": "dft", "energy_above_hull_meV_per_atom": 60, "magnetic_order": "none"}, "notes_on_the_results": {"notes": ["The free electrons' plasma energy is 3.34 eV (3.3 across c and 3.4 along c). The mean ε₁ first rises through zero at 0.49 eV, but with an ε₂ of 26 that is too damped to count as a plasmon. The lowest zero that is sharp, or has little loss, is the plasmon at 18.58 eV.", "Up to 8 eV, the mean ε₂ of the transitions between bands has local peaks of 34 at 0.8 eV and 28 at 1.6 eV. It is already over 1 at 0.3 eV, the lowest energy that is looked at, so no onset is given. A clear window, in which it stays under 1 just above the plasmon, is looked for only where the plasmon lies under 5 eV.", "At 633 nm, depending on the polarisation, it reflects 54% across c and 52% along c, a contrast of 2 points.", "The absorption of a small sphere of it in water has no strong, clear peak between 0.5 and 5 eV, but rises to 50 μm² per μm³ by 5 eV. The sphere's plasmon needs ε₁ near −3.5 and a small ε₂.", "From 3.99 eV to 6.11 eV, ε₁ is negative for one polarisation and positive for another, and that is the widest of several such stretches. But to count as hyperbolic it has to be larger in size than ε₂ in both, and no such range is 0.05 eV wide. Within that stretch it comes nearest at 5.01 eV, where ε is 1.6 + 7.5i across c and −2.1 + 9.9i along c."]}, "run_times": {"this_property": ["r²SCAN single point with independent-particle optics (11 atoms, 396 k-points, 157 bands, k·p interpolation between the k-points): 2.0 min on 4 vCPUs (AMD EPYC)."]}}